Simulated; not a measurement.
{"formula": "MnCo3Ga4", "space_group": "P4/mmm", "property": "magnetic ground state among collinear orders", "method": {"name": "r²SCAN", "program": "dft", "known_error": "On metals of V to Ni other than oxides and halides in our tests, it told rightly whether a magnet has a net moment or is an antiferromagnet in 82 of 96, made strong magnets' net moments 14% too large on average, and gave moments to 13 of 22 that have no magnetic order. Its competing phases and elements may have used one too. Put on one zero, their energies agreed within 0.13 meV per atom in nine of ten, but about one magnetic run in fifty ended in another state."}, "notes": ["The moments are spins alone, and a site's is that within a sphere whose radius is about 0.4 of its atom's shortest bond.", "A label such as Co1 counts that element's sites, in the structure's order.", "Moments that are too large can reverse the polarisation's sign, as they do in iron.", "r²SCAN puts the magnetic metals Cr, Fe and Co too low in energy beside many of their compounds, so one that has been made can seem unstable, most of all where that element is among its competing phases.", "In our tests r²SCAN made most magnetic metals' net moments too large, a few by over half. A weak moment can be several times too large, and even a large one may not be real."], "caution": "Some of these results are doubtful; see the notes after them.", "values": {"magnetic_order": "ferrimagnetic", "kind_of_order_is_decided_in_this_method": true, "net_moment_μB_per_formula_unit": 2.17, "magnetisation_T": 0.26, "site_moments_μB": {"Mn": 3.19, "Co1": 0.69, "Co2": -0.85, "Ga1": -0.04}, "spin_polarisation_at_fermi_level_percent": -18, "list_of_orders": [{"order": "parallel spins", "energy_meV_per_magnetic_atom": 0}, {"order": "spins opposed in none of the Mn–Mn pairs at 2.79 Å, none at 3.94 Å and all at 12.44 Å", "energy_meV_per_magnetic_atom": 3.8}, {"order": "spins opposed in half of the Mn–Mn pairs at 2.79 Å, half at 3.94 Å and none at 12.44 Å", "energy_meV_per_magnetic_atom": 17.9}, {"order": "spins opposed in all of the Mn–Mn pairs at 2.79 Å, none at 3.94 Å and none at 12.44 Å", "energy_meV_per_magnetic_atom": 22}]}, "structure": {"cell": {"a": 2.887, "c": 11.696}, "sites": [["Mn", "1a", 0, 0, 0], ["Co", "1b", 0, 0, 0.5], ["Co", "2g", 0, 0, 0.2593], ["Ga", "2h", 0.5, 0.5, 0.1417], ["Ga", "2h", 0.5, 0.5, 0.3801]], "relaxed_in": "r²SCAN", "starting_structure": "a calculated one from the Alexandria database"}, "ground_state": {"method": "r²SCAN", "program": "dft", "energy_above_hull_meV_per_atom": 39}, "notes_on_the_results": {"notes": ["By their coarse meshes of k-points, the list's energies can be several meV off.", "The polarisation is averaged over about 0.1 eV, and is negative since it favours the minority spin.", "Spins are opposed in all of the Co1–Co2 pairs at 2.82 Å and in none of the Co1–Co1 pairs at 2.89 Å.", "This is the lowest state found from 12 collinear starts. The list's distances and energies, per Mn or Co atom, are from rougher runs with fewer k-points, on the structure to which parallel spins first relaxed. With the two compared states relaxed and with the full k-points, the best other state whose large spins aren't parallel lies 10.7 meV per Mn or Co atom higher. The list leaves out further states, from +44 up."]}}